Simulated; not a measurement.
{"formula": "Li4GaF7", "space_group": "F-43m", "property": "spin–orbit splittings at the band edges", "method": {"name": "r²SCAN with spin–orbit coupling", "program": "dft", "known_error": "In our tests on 11 semiconductors with no atom heavier than tellurium, r²SCAN's split-off energies were typically 5% under the measured ones (in Carrier and Wei, arXiv:cond-mat/0403409), while its gaps are usually too narrow, and its spin splittings have had only one test against measurement (Sakano et al., arXiv:1205.3005)."}, "notes": ["The bands, and so the gap, were made self-consistent with spin–orbit coupling, with no atom moved.", "The remaining notes are on the crystal's structure and ground state.", "The gap of a halide in r²SCAN is typically 25 to 35% too narrow, by our tests."], "structure": {"cell": {"a": 8.203}, "sites": [["Li", "16e", 0.3739, 0.3739, 0.3739], ["Ga", "4a", 0, 0, 0], ["F", "4c", 0.25, 0.25, 0.25], ["F", "24f", 0.2331, 0, 0]], "relaxed_in": "r²SCAN", "starting_structure": "a calculated one, made by putting other elements into a structure from the Materials Project or the Crystallography Open Database and relaxing it with the learned potential PET-OMat"}, "values": {"r²SCAN_gap_without_the_coupling_eV": 7.25, "r²SCAN_gap_with_the_coupling_eV": 7.25, "valence_top_at": "Γ", "conduction_bottom_at": "Γ", "valence_spin_splitting_meV": 0, "conduction_spin_splitting_meV": 0, "conduction_spin_splitting_coefficient_α_eV_Å": "under 0.05"}, "ground_state": {"method": "r²SCAN", "program": "dft", "energy_above_hull_meV_per_atom": 39, "magnetic_order": "none"}, "notes_on_the_results": {"notes": ["Without the coupling, the valence edge at Γ is a threefold level. With it, the second pair of levels there lies under 1 meV lower than the first, and the third 23 meV lower. The closest fit to one threefold level has a split-off energy of 23 meV. That doesn't count as a value, since without the coupling another level lies only 286 meV beyond it, and may be among those pairs.", "Without the coupling, the conduction edge isn't a threefold level that lies clear of the other bands, so it gets no split-off energy.", "Spins at the valence edge: the band's two branches lie within 1 meV of each other. At Γ the level is fourfold, or nearly, so no one linear coefficient describes it.", "Spins at the conduction edge: the band's two branches lie within 1 meV of each other. Near Γ they have no splitting that is linear in k, or one with a coefficient under 0.05 eV Å."]}, "run_times": {"this_property": ["r²SCAN+SOC single point with band energies (12 atoms, 4×4×4 k-mesh, with a search for the band edges over many further k-points): 11 s on 16 vCPUs (Intel Xeon)."]}}